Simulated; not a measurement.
{"formula": "Sr2Ga3Si", "space_group": "Fmmm", "property": "Bader charges", "method": {"name": "r²SCAN, with Bader's analysis of the density", "program": "our DFT code", "known_error": "In our tests on over 100 crystals, our DFT code's and VASP's mean charges of an element differed by 0.01 e in the median, and by about 0.3 e at most, in perchlorates, where our DFT code's match a calculation with all the electrons."}, "notes": ["A Bader charge is not an oxidation state: in a salt it's usually smaller, and in an alloy it also counts how the atoms share the space.", "Our own script averages the atoms' charges, and gives any maximum of the density on a bond between two like atoms of a non-metal or metalloid to those atoms.", "Electrons between the atoms, as in an electride, count as an atom's unless the density has a maximum there."], "values": {"mean_charges_e": {"Sr": 1.37, "Ga": -0.6, "Si": -0.95}, "mean_basin_volumes_Å3": {"Sr": 20.4, "Ga": 26.3, "Si": 29.0}}, "structure": {"cell": {"a": 8.498, "b": 9.508, "c": 14.72}, "sites": [["Sr", "8f", 0.25, 0.25, 0.25], ["Sr", "8h", 0, 0.2465, 0], ["Ga", "8i", 0, 0, 0.3326], ["Ga", "16n", 0.249, 0, 0.0839], ["Si", "8i", 0, 0, 0.1671]], "relaxed_in": "r²SCAN", "starting_structure": "a calculated one from the Open Quantum Materials Database"}, "ground_state": {"method": "r²SCAN", "program": "our DFT code", "energy_above_hull_meV_per_atom": 0, "magnetic_order": "none"}, "run_times": {"this_property": ["Our DFT code, r²SCAN single point with Bader charges (12 atoms, 288 k-points): 42 s on 4 vCPUs (AMD EPYC)."]}}